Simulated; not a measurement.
{"material": "amorphous SiO₂/largely crystalline HfO₂ with an oxide layer of 75% Be and 25% Ga", "family": "dipole layers between amorphous silica and largely crystalline hafnia", "design": {"dopant": "Ga", "codopant": "Be", "share": 75}, "added_cations_1e14_per_cm2": {"Be": 5.44, "Ga": 1.81}, "method": "Learned potentials made this structure. NEP89 quenched the two films, and PET-MAD relaxed them, and then, with every mass set to 25 u, melted the middle of the stack at 5000 K, held it at 3200 K for 4.5 ps, cooled it to 1400 K in 9 ps and then to 100 K, and relaxed it. r²SCAN at 500 eV (PAW, Γ point, dipole correction) then relaxed it for up to 12 steps, towards 0.12 eV/Å. Atoms tagged 0 stayed where the potentials put them, and those tagged 2 moved as one body. The undoped stacks' and crystalline oxides' values were calculated beforehand in the DFT code, with the same PAW files. A threshold shift is the vacuum step of a blank, which is the same stack with a layer of HfO₂, less this stack's.", "check_against_measurements": "This method missed its check: for six elements, differences between mean shifts were 0.32 V off, where 0.25 was allowed and predicting no change gives 0.44. That supports a large change's direction, and not its size. The other quantities are unchecked. No measured shift was compared for Be. No measured shift was compared for Ga.", "limits": "There is no silicon channel, gate metal or fixed charge, and the layer was put at the interface by hand. The potentials have no explicit long-range electrostatics. PET-MAD's energies favour large dipoles more than r²SCAN's do, so it probably exaggerates differences between layers. The slab's free faces can set its gap. The melt's height is fixed by an assumed volume for each oxide, which the added thickness mostly repeats.", "note": "This is one small glass. Its step scatters from glass to glass by 0.6 to 1.2 V, depending on the layer, so only the mean of many is a prediction. A state's shares are as the DFT code divides it among the atoms, and another division would give other shares.", "zero_of_the_shifts": "The blank only adds HfO₂ to HfO₂, which should shift nothing, yet its vacuum step lies 0.26 ± 0.05 V from that of the stack with no layer, for an unknown cause. So the zero of these shifts is unsure by about that much, and those from the blank were mostly more negative than the measured ones.", "threshold_shift_of_all_cells_V": {"mean": 0.144, "standard_error": 0.078, "cells": 127, "mean_from_the_stack_with_no_layer": 0.412}, "r2SCAN": {"vacuum_step_hafnia_less_silica_eV": 0.3, "slab_gap_eV": 3.375, "highest_filled_state_shares": {"O": 0.96, "Si": 0.0, "Hf": 0.04, "Be": 0.0, "Ga": 0.0}, "lowest_empty_state_shares": {"O": 0.59, "Si": 0.24, "Hf": 0.04, "Be": 0.02, "Ga": 0.11}, "threshold_shift_V": -1.59, "largest_force_left_eV_per_angstrom": 0.162, "dopants": {"Be": {"effective_coordination_number": 3.51, "oxygen_bond_angstrom": 1.601, "share_of_its_oxygens_on_Si": 0.37, "share_of_its_oxygens_on_Hf": 0.63}, "Ga": {"effective_coordination_number": 3.84, "oxygen_bond_angstrom": 1.846, "share_of_its_oxygens_on_Si": 0.29, "share_of_its_oxygens_on_Hf": 0.57}}, "Si_O_Si_bridges": 42, "oxygens_on_one_Si": 11, "O_O_bonds": 0}, "structure_from_the_learned_potentials": {"cell_angstrom": [10.5, 10.5, 28.0], "elements": "O Si O Si O O O Si Si Si Si O O O O O O O Si O O O O O O O O Si Si O O O Si Si Si Si O O O O O Si O Si Si O O Si O O O Si Si Si O O Si O O O O O O O O O O Si Si O O Si O O O Hf Hf O O O O Hf Hf O O Hf O O O Hf Hf O Hf O O O O O O Hf Hf Hf O Hf Hf O O O O O O O O O Hf Hf Hf O O O O Hf Hf O O O Hf O O Hf O Hf Hf O Hf O O O O Hf O O O O O Be O O Be O Ga O O O O Be Ga Be Be Be O", "tags": "00011100100010000111001100100010110000110000111000011111110011111011111012211122112222122111112111222211121111111112222122222211112121212212222211111111111111111", "positions_angstrom": [[5.39, 8.342, 5.861], [2.246, 3.444, 5.945], [2.34, 6.485, 7.929], [9.684, 9.489, 12.266], [8.891, 5.032, 10.617], [6.172, 1.654, 12.494], [1.194, 2.421, 5.227], [0.856, 8.887, 6.443], [7.457, 4.557, 10.073], [4.861, 2.137, 6.559], [2.404, 6.354, 6.3], [0.125, 1.775, 7.552], [9.478, 9.607, 10.612], [1.341, 10.381, 6.006], [5.27, 7.155, 8.176], [6.27, 3.005, 6.571], [5.158, 4.375, 8.42], [3.947, 2.753, 10.51], [2.876, 1.513, 10.73], [4.922, 5.487, 13.223], [3.773, 2.955, 5.652], [7.704, 4.504, 8.455], [8.374, 9.233, 13.088], [2.478, 4.238, 13.04], [3.962, 6.274, 5.931], [1.108, 8.76, 8.041], [2.47, 8.011, 10.133], [6.443, 4.4, 7.424], [5.823, 9.786, 6.474], [7.312, 9.922, 5.886], [7.169, 0.326, 10.239], [1.628, 7.661, 5.705], [6.372, 5.779, 12.559], [8.013, 3.944, 14.417], [0.986, 2.712, 8.532], [5.941, 8.342, 9.032], [6.418, 5.698, 6.432], [5.719, 9.681, 8.103], [3.42, 0.08, 10.241], [0.345, 8.338, 12.528], [4.353, 1.982, 8.11], [0.433, 1.247, 6.049], [5.031, 0.62, 6.001], [8.786, 10.09, 6.438], [9.618, 2.014, 12.671], [5.041, 8.517, 10.371], [3.194, 9.062, 12.308], [1.553, 7.498, 8.942], [9.752, 8.802, 6.175], [9.444, 0.815, 5.586], [1.853, 4.984, 5.61], [0.91, 4.49, 12.639], [10.407, 5.244, 10.038], [3.564, 9.033, 10.734], [10.201, 0.514, 12.698], [2.818, 1.463, 12.405], [7.067, 1.636, 11.176], [6.509, 2.891, 10.065], [0.121, 3.906, 9.179], [8.699, 10.322, 8.054], [7.515, 8.336, 9.372], [6.346, 5.337, 10.917], [7.544, 4.76, 13.111], [0.188, 6.672, 9.331], [1.602, 1.892, 9.814], [2.088, 3.343, 7.544], [0.982, 5.258, 11.226], [8.279, 9.792, 9.554], [4.919, 2.998, 9.264], [8.779, 4.76, 15.595], [8.566, 2.183, 11.418], [5.295, 6.881, 6.574], [6.998, 0.489, 15.416], [7.774, 0.524, 22.769], [7.446, 9.274, 20.955], [5.761, 1.782, 14.538], [7.232, 0.719, 17.394], [4.249, 5.37, 16.227], [10.214, 0.529, 22.718], [4.917, 9.281, 20.759], [6.148, 7.656, 18.975], [0.184, 5.7, 16.121], [1.083, 4.024, 21.244], [2.523, 4.023, 22.771], [4.964, 7.529, 22.717], [8.919, 5.774, 22.344], [6.258, 3.993, 19.014], [7.774, 4.024, 22.773], [2.196, 2.274, 20.956], [8.14, 4.331, 17.579], [4.991, 5.664, 18.321], [1.959, 2.078, 16.729], [3.304, 3.421, 16.383], [8.237, 9.676, 18.009], [2.524, 0.523, 22.77], [8.189, 2.395, 17.541], [10.01, 4.812, 17.784], [0.376, 9.746, 16.885], [7.446, 2.276, 20.957], [3.668, 5.774, 22.345], [3.669, 9.273, 22.344], [6.333, 4.026, 21.246], [2.883, 9.154, 17.452], [7.329, 7.865, 17.195], [10.095, 8.978, 18.626], [2.196, 9.274, 20.956], [3.591, 0.642, 18.859], [3.708, 7.192, 18.564], [0.055, 5.401, 13.635], [0.667, 0.32, 19.162], [10.229, 7.427, 14.97], [3.882, 2.693, 14.476], [5.071, 2.071, 16.755], [1.652, 7.052, 16.636], [4.817, 2.265, 18.76], [1.082, 0.524, 21.245], [8.92, 2.275, 22.346], [10.214, 4.03, 22.715], [10.168, 2.282, 20.76], [6.915, 8.32, 15.223], [7.774, 7.524, 22.77], [1.084, 7.525, 21.242], [8.919, 9.274, 22.345], [2.523, 7.523, 22.768], [10.168, 9.284, 20.759], [10.167, 5.783, 20.759], [4.543, 9.137, 18.641], [4.796, 10.408, 14.496], [9.213, 7.408, 17.547], [3.35, 5.681, 14.403], [2.196, 5.773, 20.956], [1.912, 0.404, 17.702], [6.333, 7.524, 21.244], [6.16, 0.698, 19.101], [6.333, 0.524, 21.244], [6.69, 3.423, 15.154], [7.446, 5.774, 20.958], [10.215, 7.53, 22.715], [3.687, 3.935, 18.349], [3.669, 2.274, 22.346], [4.918, 2.28, 20.762], [4.964, 4.028, 22.717], [4.964, 0.526, 22.716], [4.917, 5.783, 20.761], [8.865, 2.606, 13.975], [2.271, 7.626, 17.994], [6.761, 5.874, 17.251], [5.731, 9.478, 17.052], [0.299, 6.994, 13.59], [1.846, 4.609, 15.549], [1.022, 8.547, 15.682], [1.099, 7.757, 19.096], [1.845, 9.56, 14.357], [2.12, 7.044, 13.725], [6.795, 7.269, 12.738], [6.001, 9.631, 15.428], [3.259, 10.412, 13.613], [3.033, 2.819, 13.233], [7.423, 8.231, 13.72], [1.866, 8.466, 13.09], [0.362, 2.995, 12.394]]}, "structure_after_r2SCAN": {"cell_angstrom": [10.5, 10.5, 28.0], "elements": "O Si O Si O O O Si Si Si Si O O O O O O O Si O O O O O O O O Si Si O O O Si Si Si Si O O O O O Si O Si Si O O Si O O O Si Si Si O O Si O O O O O O O O O O Si Si O O Si O O O Hf Hf O O O O Hf Hf O O Hf O O O Hf Hf O Hf O O O O O O Hf Hf Hf O Hf Hf O O O O O O O O O Hf Hf Hf O O O O Hf Hf O O O Hf O O Hf O Hf Hf O Hf O O O O Hf O O O O O Be O O Be O Ga O O O O Be Ga Be Be Be O", "tags": "00011100100010000111001100100010110000110000111000011111110011111011111012211122112222122111112111222211121111111112222122222211112121212212222211111111111111111", "positions_angstrom": [[5.39, 8.342, 5.861], [2.246, 3.444, 5.945], [2.34, 6.485, 7.929], [9.789, 9.48, 12.156], [8.934, 5.059, 10.61], [6.323, 1.646, 12.492], [1.194, 2.421, 5.227], [0.856, 8.887, 6.443], [7.5, 4.551, 10.083], [4.861, 2.137, 6.559], [2.404, 6.354, 6.3], [0.125, 1.775, 7.552], [9.556, 9.551, 10.506], [1.341, 10.381, 6.006], [5.27, 7.155, 8.176], [6.27, 3.005, 6.571], [5.158, 4.375, 8.42], [3.96, 2.768, 10.492], [2.904, 1.512, 10.711], [4.946, 5.672, 13.302], [3.773, 2.955, 5.652], [7.704, 4.504, 8.455], [8.47, 9.268, 12.98], [2.61, 4.242, 13.008], [3.962, 6.274, 5.931], [1.108, 8.76, 8.041], [2.512, 8.021, 10.092], [6.443, 4.4, 7.424], [5.823, 9.786, 6.474], [7.312, 9.922, 5.886], [7.218, 0.289, 10.238], [1.628, 7.661, 5.705], [6.389, 5.728, 12.579], [8.218, 3.865, 14.312], [0.986, 2.712, 8.532], [5.941, 8.342, 9.032], [6.418, 5.698, 6.432], [5.719, 9.681, 8.103], [3.45, 0.087, 10.187], [0.437, 8.337, 12.407], [4.353, 1.982, 8.11], [0.433, 1.247, 6.049], [5.031, 0.62, 6.001], [8.786, 10.09, 6.438], [9.794, 2.02, 12.462], [5.078, 8.519, 10.377], [3.273, 9.077, 12.262], [1.553, 7.498, 8.942], [9.752, 8.802, 6.175], [9.444, 0.815, 5.586], [1.853, 4.984, 5.61], [1.088, 4.476, 12.476], [10.456, 5.258, 10.021], [3.597, 9.048, 10.696], [10.342, 0.511, 12.493], [2.917, 1.468, 12.38], [7.152, 1.624, 11.141], [6.534, 2.843, 10.022], [0.121, 3.906, 9.179], [8.699, 10.322, 8.054], [7.521, 8.316, 9.333], [6.341, 5.255, 10.927], [7.413, 4.539, 13.102], [0.173, 6.697, 9.313], [1.632, 1.875, 9.779], [2.088, 3.343, 7.544], [1.189, 5.238, 11.051], [8.302, 9.757, 9.537], [4.95, 2.991, 9.264], [8.997, 4.774, 15.386], [8.664, 2.195, 11.269], [5.295, 6.881, 6.574], [7.189, 0.328, 15.326], [8.021, 0.292, 22.602], [7.693, 9.042, 20.788], [5.933, 1.693, 14.585], [7.512, 0.411, 17.306], [4.388, 5.233, 16.198], [10.462, 0.297, 22.551], [5.164, 9.049, 20.592], [6.37, 7.426, 18.805], [0.182, 5.684, 16.208], [1.33, 3.792, 21.077], [2.77, 3.791, 22.603], [5.211, 7.297, 22.55], [9.167, 5.542, 22.177], [6.47, 3.739, 18.795], [8.021, 3.792, 22.606], [2.444, 2.042, 20.789], [8.161, 3.956, 17.297], [5.19, 5.484, 18.194], [2.175, 1.804, 16.421], [3.386, 3.308, 16.288], [8.466, 9.338, 17.911], [2.771, 0.291, 22.603], [8.479, 2.045, 17.511], [9.977, 4.541, 17.672], [0.574, 9.561, 16.753], [7.693, 2.044, 20.79], [3.915, 5.542, 22.178], [3.916, 9.041, 22.177], [6.58, 3.794, 21.078], [3.128, 8.975, 17.259], [7.553, 7.608, 17.02], [10.36, 8.788, 18.5], [2.443, 9.042, 20.789], [3.793, 0.439, 18.691], [3.921, 7.023, 18.41], [0.134, 5.363, 13.372], [0.913, 0.09, 19.0], [10.335, 7.341, 14.85], [4.105, 2.699, 14.382], [5.232, 1.931, 16.597], [2.001, 6.914, 16.305], [5.006, 2.054, 18.602], [1.33, 0.292, 21.078], [9.167, 2.043, 22.179], [10.462, 3.798, 22.547], [10.416, 2.049, 20.593], [7.127, 8.169, 15.076], [8.022, 7.292, 22.602], [1.331, 7.292, 21.075], [9.166, 9.042, 22.178], [2.771, 7.291, 22.601], [10.415, 9.052, 20.591], [10.414, 5.551, 20.592], [4.768, 8.949, 18.492], [4.948, 10.344, 14.438], [9.502, 7.148, 17.316], [3.304, 5.744, 14.512], [2.443, 5.541, 20.788], [2.137, 0.206, 17.517], [6.58, 7.292, 21.077], [6.354, 0.447, 18.931], [6.58, 0.292, 21.076], [7.128, 3.212, 15.331], [7.693, 5.542, 20.791], [10.462, 7.297, 22.548], [3.847, 3.707, 18.253], [3.916, 2.041, 22.179], [5.166, 2.048, 20.594], [5.211, 3.796, 22.55], [5.212, 0.294, 22.549], [5.164, 5.551, 20.593], [9.1, 2.595, 13.799], [2.535, 7.469, 17.752], [6.933, 5.669, 17.078], [5.96, 9.243, 16.907], [0.419, 6.912, 13.478], [1.91, 4.494, 15.536], [1.183, 8.419, 15.487], [1.331, 7.507, 18.842], [1.93, 9.573, 14.251], [2.157, 7.052, 13.583], [7.117, 7.117, 12.619], [6.223, 9.487, 15.317], [3.384, 10.414, 13.581], [3.23, 2.848, 13.167], [7.648, 8.138, 13.592], [1.931, 8.484, 12.988], [0.535, 2.987, 12.143]]}, "run_times": ["melt and quench of 2 cells with the learned potential PET-MAD, 64 runs (161 atoms): 1,880 to 5,848 s each on 4 vCPUs (AMD EPYC, Intel Xeon).", "r²SCAN relaxation, 127 runs (161 atoms): 128 to 845 s each on 16 vCPUs (AMD EPYC, Intel Xeon).", "HSE06 single point, 4 runs (161 atoms): 317 to 617 s each on 16 vCPUs (AMD EPYC)."]}